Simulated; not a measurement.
{"formula": "Nb15MoO41", "space_group": "C2", "property": "surface energy and work function", "of": {"face": "(0 0 1)", "terminations": ["O, with NbO at 0.83 Å, O at 1.41 Å, Nb at 1.66 Å, O at 2.22 Å, O at 2.57 Å, O at 2.91 Å, Nb at 3.05 Å, O at 3.39 Å, O at 3.70 Å, NbO at 4.47 Å, O at 4.80 Å, O at 5.11 Å, Nb at 5.25 Å, O at 5.93 Å, O at 6.24 Å, NbO at 6.64 Å, O at 7.04 Å, O at 7.35 Å, Nb at 8.03 Å, O at 8.17 Å, O at 8.48 Å, NbO at 8.81 Å, O at 9.59 Å, O at 9.89 Å, Nb at 10.23 Å, O at 10.38 Å, O at 10.71 Å, O at 11.06 Å, Nb at 11.62 Å, O at 11.87 Å, O at 12.18 Å, NbO at 12.46 Å, O at 13.28 Å, O at 13.59 Å, Nb at 13.86 Å and 2 O at 14.40 Å beneath it as cut", "O, with O at 1.41 Å, Nb at 1.68 Å and O at 2.18 Å beneath it as cut"]}, "method": {"name": "r²SCAN on a slab", "program": "dft", "known_error": "In our r²SCAN tests on four faces of Fe and Ni, work functions were 0.25 to 1.0 eV too low, and Fe's mean surface energy matched measurement; other magnets' are untested."}, "notes": ["The slab was started in the crystal's magnetic order, and no other was tried at the face.", "The surface stress is rough: in our test on one face of a metal, it went from 0.8 to 1.9 N/m with the mesh and the thickness.", "The cut isn't flat, but goes round some atoms.", "The cut breaks 9.3 Nb–O (2.01 to 2.17 Å) bonds per nm², for the two new faces together.", "The slab's two sides differ, so its energy and stress are their means, and any pair of numbers is in the order of the terminations.", "The slab is bare and stoichiometric. A learned potential (PET-OMat) chose its cut and starting positions, from which r²SCAN relaxed it, with its middle held. A reconstruction may have been missed, and no other thickness was tried.", "The remaining notes are on the crystal's structure and ground state.", "Without a U, r²SCAN can turn an insulating oxide or halide with moments into a metal.", "r²SCAN can give a metal moments that are too large, or that the real one lacks, and can choose the wrong order."], "caution": "Some of these results are doubtful; see the notes after them.", "structure": {"cell": {"a": 22.409, "b": 3.837, "c": 20.352, "beta": 114.57}, "sites": [["Nb", "2a", 0, 0, 0], ["Nb", "4c", 0.0029, 0.9735, 0.269], ["Nb", "4c", 0.0992, 0.4772, 0.686], ["Nb", "4c", 0.1341, 0.9367, 0.1941], ["Nb", "4c", 0.1309, 0.9723, 0.9248], ["Nb", "4c", 0.1391, 0.9635, 0.4635], ["Nb", "4c", 0.2295, 0.468, 0.61], ["Nb", "4c", 0.2351, 0.4717, 0.8807], ["Mo", "2b", 0, 0.2198, 0.5], ["O", "2a", 0, 0.4807, 0], ["O", "4c", 0.0131, 0.4728, 0.7175], ["O", "4c", 0.0196, 0.4713, 0.5787], ["O", "4c", 0.0676, 0.966, 0.0992], ["O", "4c", 0.0686, 0.9689, 0.2388], ["O", "4c", 0.0682, 0.972, 0.8244], ["O", "4c", 0.0701, 0.9709, 0.5119], ["O", "4c", 0.0697, 0.9757, 0.9619], ["O", "4c", 0.0702, 0.9695, 0.3754], ["O", "4c", 0.0744, 0.9736, 0.6856], ["O", "4c", 0.1384, 0.4605, 0.2018], ["O", "4c", 0.1505, 0.4683, 0.4927], ["O", "4c", 0.1507, 0.4721, 0.9172], ["O", "4c", 0.1554, 0.4719, 0.6412], ["O", "4c", 0.1584, 0.4724, 0.78], ["O", "4c", 0.2056, 0.9718, 0.0218], ["O", "4c", 0.2055, 0.9678, 0.159], ["O", "4c", 0.2077, 0.9704, 0.4349], ["O", "4c", 0.2084, 0.9659, 0.2994], ["O", "4c", 0.2107, 0.9688, 0.583], ["O", "4c", 0.2128, 0.9718, 0.8849]], "relaxed_in": "r²SCAN", "starting_structure": "a guess, made by putting other elements into another crystal's structure, and relaxing or resizing it with learned potentials", "slab": {"atoms": 57, "thickness_A": 18.5, "surface_cell": {"a": 3.84, "b": 11.37, "gamma": 99.7}}}, "values": {"mean_surface_energy_J_per_m2": 0.85, "work_function_eV": null, "mean_tensile_surface_stress_averaged_over_directions_N_per_m": 0.6, "outer_atoms_move_out_from_slab_middle_A": [{"O": 0.3}, {"O": -0.19}]}, "ground_state": {"method": "r²SCAN", "program": "dft", "energy_above_hull_meV_per_atom": 23, "magnetic_order": "ferromagnetic", "kind_of_order_is_decided_in_this_method": false}, "notes_on_the_results": {"notes": ["The crystal has next to no gap, but the slab has one of 1.27 eV, and its Fermi level is taken at the middle of that. So its levels are unreliable, and aren't given as values.", "By its gap, even the slab's middle seems to have lost the crystal's carriers. So the surface energy and stress may depend on the slab's thickness, and needn't be a thick crystal's.", "Another cut of this face gives 1.0 J/m², as the mean of its two sides.", "The remaining notes are on the crystal's structure and ground state.", "The magnetic order is undecided, since a rougher run with opposed spins, which are slight within the atomic spheres, ended near or below parallel spins and wasn't followed up.", "The ground state's Fermi level lies about 0.3 eV below a gap of about 2.1 eV, with 1 hole between them for every 57 atoms. A functional without exact exchange, or a high symmetry, can spread out a carrier that the real crystal traps."]}, "run_times": {"this_property": ["The learned potential PET-OMat, first guess at the structure, which DFT may not use (57 atoms): 17 s on 4 vCPUs (Intel Xeon).", "The learned potential PET-OMat, screening and relaxations of candidate slabs, 4 runs: from 1.9 min (at most 96 atoms, 1 face) to 20 min (at most 175 atoms, 12 faces) on 16 vCPUs (AMD EPYC), summing to 28 min.", "r²SCAN relaxation in a fixed cell, 4 runs (spin-polarised, cell with vacuum): from 5.3 min (57 atoms, 20 k-points, 12 steps) to 18 min (114 atoms, 20 k-points, 10 steps) on 16 vCPUs (AMD EPYC), summing to 38 min.", "r²SCAN single point, 5 runs (spin-polarised): from 4.5 min (57 atoms, 45 k-points, cell with vacuum) to 11 min (57 atoms, 270 k-points) on 16 vCPUs (AMD EPYC), summing to 36 min.", "r²SCAN single point, 2 runs (57 atoms, spin-polarised): 8.9 min (360 k-points) and 9.3 min (300 k-points) on 32 vCPUs (AMD EPYC).", "r²SCAN single point with band energies (57 atoms, 75 k-points, bands at 26 k-points, spin-polarised, cell with vacuum): 5.3 min on 16 vCPUs (AMD EPYC).", "Together these used 38 vCPU-hours.", "These runs were for 4 cuts of its faces together."]}}